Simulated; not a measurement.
{"formula": "SbO2", "space_group": "Pna2_1", "property": "relaxed structure and ground state", "method": {"name": "PBE+D3", "program": "dft", "in_general": "The crystal is relaxed with density functional theory in a plane-wave PAW code, using PBE+D3, with spin. That is PBE, a GGA functional, with the D3(BJ) correction for dispersion forces. DFT starts from a learned potential's guess (PET-MAD or PET-OMat) where that lies near the starting structure, and from the starting structure too where the guess goes far. A few collinear magnetic orders are tried wherever a moment survives, and the relaxation keeps the starting symmetry unless such an order lowers it. All this is at 0 K, for perfectly ordered crystals, without zero-point energy, spin–orbit coupling or a Hubbard U.", "caveats": ["This is the usual orthorhombic Sb₂O₄. An early report has it as cubic."]}, "structure": {"cell": {"a": 5.498, "b": 4.856, "c": 11.856}, "sites": [["Sb", "4a", 0.0249, 0.0318, 0], ["Sb", "4a", 0.1281, 0.5016, 0.248], ["O", "4a", 0.077, 0.8039, 0.8075], ["O", "4a", 0.1486, 0.6658, 0.4063], ["O", "4a", 0.1576, 0.3007, 0.6882], ["O", "4a", 0.1825, 0.3418, 0.0933]], "relaxed_in": "PBE+D3", "starting_structure": "a measured one from the Crystallography Open Database", "before_relaxation": {"space_group": "Pna2_1", "cell": {"a": 5.434, "b": 4.809, "c": 11.779}, "sites": [["Sb", "4a", 0.0225, 0.0358, 0], ["Sb", "4a", 0.1273, 0.5008, 0.2483], ["O", "4a", 0.0822, 0.7979, 0.8052], ["O", "4a", 0.1482, 0.668, 0.4076], ["O", "4a", 0.1512, 0.2946, 0.6912], ["O", "4a", 0.1825, 0.3428, 0.0952]]}}, "values": {"volume_Å3_per_atom": 13.19, "density_g_per_cm3": 6.45, "formation_energy_eV_per_atom": -1.393, "band_gap_eV": 2.06, "least_direct_gap_eV": 2.08, "magnetic_order": "none"}, "measured": ["Measured at an unlisted temperature: a = 5.434 Å, b = 4.809 Å and c = 11.779 Å (Amador et al., Inorganic Chemistry, 1988; COD 9012516). The relaxed volume is 2.8% larger. In the measured cell, the relaxed fractional coordinates put every atom within 0.06 Å of its measured place."], "notes_on_the_results": {"notes": ["Relaxed SbO₂: space group Pna2_1, 24 atoms in the primitive cell, 13.19 Å³ per atom, 6.45 g/cm³", "Neighbours: Sb1 has 6 O (4 at 2.06 to 2.27, 1 at 2.55 and 1 at 2.93 Å) [1 more O at 3.05 Å]. Sb2 has 6 O at 1.97 to 2.04 Å [SbO₆ octahedron, angles 80 to 101°]. O1 has 3 Sb (1 at 1.99, 1 at 2.01 and 1 at 2.55 Å, the nearest two 133° apart). O2 has 3 Sb (1 at 2.04, 1 at 2.07 and 1 at 2.21 Å). O3 has 3 Sb (1 at 1.97, 1 at 2.00 and 1 at 2.93 Å, the nearest two 134° apart). O4 has 3 Sb (1 at 2.01, 1 at 2.06 and 1 at 2.27 Å). The shortest Sb–Sb distance is 3.47 Å.", "Formation energy: −1.393 eV per atom, from rhombohedral Sb (space group R-3m) and O₂ molecules.", "Magnetism: no moments survive from a start with parallel spins.", "Band gap (PBE+D3): 2.06 eV, indirect, from Γ to a point near k = (0, 0, 0.27). At their nearest, the two edges' k-points lie 0.14 Å⁻¹ apart. The least direct gap is 2.08 eV, at a point near k = (0, 0, 0.17). Here k is in the reciprocal axes of the conventional cell."]}, "run_times": {"this_calculation": ["PBE+D3 single point, 2 runs (24 atoms): 35 s (32 k-points, spin-polarised) and 36 s (120 k-points) on 4 vCPUs (AMD EPYC).", "PBE+D3 relaxation (24 atoms, 32 k-points, 7 steps): 40 s on 4 vCPUs (Intel Xeon).", "PBE+D3 single point with band energies (24 atoms, 36 k-points, bands at 70 k-points): 28 s on 16 vCPUs (Intel Xeon).", "PBE+D3 single point with band energies, 2 runs (24 atoms, 36 k-points): 11 s (bands at 8 k-points) and 13 s (bands at 12 k-points) on 4 vCPUs (AMD EPYC).", "s-dftd3, D3 dispersion energies at several volumes (24 atoms): 1 s on 4 vCPUs (AMD EPYC).", "Together these used 17 vCPU-minutes."]}}